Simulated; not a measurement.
{"formula": "Co2VGe", "space_group": "Fm-3m", "property": "magnetic ground state among collinear orders", "method": {"name": "r²SCAN", "program": "dft", "known_error": "On metals of V to Ni other than oxides and halides in our tests, it told rightly whether a magnet has a net moment or is an antiferromagnet in 82 of 96, made strong magnets' net moments 14% too large on average, and gave moments to 13 of 22 that have no magnetic order. Its competing phases and elements may have used any of our builds. Put on one zero, their energies agreed within 0.13 meV per atom in nine of ten, but about one magnetic run in fifty ended in another state."}, "notes": ["The moments are spins alone, and a site's is that within a sphere whose radius is about 0.4 of its atom's shortest bond.", "The polarisation is averaged over about 0.1 eV.", "r²SCAN puts the magnetic metals Cr, Fe and Co too low in energy beside many of their compounds, so one that has been made can seem unstable, most of all where that element is among its competing phases.", "r²SCAN can give a metal moments that are too large, or that the real one lacks, and can choose the wrong order."], "caution": "Some of these results are doubtful; see the notes after them.", "values": {"magnetic_order": "ferromagnetic", "kind_of_order_is_decided_in_this_method": true, "net_moment_μB_per_formula_unit": 3.0, "magnetisation_T": 0.75, "site_moments_μB": {"Co": 1.2, "V": 0.7}, "spin_polarisation_at_fermi_level_percent": 100, "whole_band_gap_of_the_insulating_spin_eV": 1.05, "list_of_orders": [{"order": "parallel spins", "energy_meV_per_magnetic_atom": 0}, {"order": "spins opposed in 1/4 of the Co–V pairs at 2.48 Å and 1/3 of the Co–Co pairs at 2.86 Å", "energy_meV_per_magnetic_atom": 79}, {"order": "spins opposed in 2/3 of the Co–Co pairs at 2.86 Å (no moment on V)", "energy_meV_per_magnetic_atom": 103}]}, "structure": {"cell": {"a": 5.724}, "sites": [["Co", "8c", 0.25, 0.25, 0.25], ["V", "4a", 0, 0, 0], ["Ge", "4b", 0.5, 0.5, 0.5]], "relaxed_in": "r²SCAN", "starting_structure": "a calculated one from the Materials Project"}, "ground_state": {"method": "r²SCAN", "program": "dft", "energy_above_hull_meV_per_atom": 37}, "notes_on_the_results": {"notes": ["By their coarse meshes of k-points, the list's energies can be several meV off.", "This is the lowest state found from ten collinear starts. The list's distances and energies, per Co or V atom, are from rougher runs with fewer k-points, on the structure relaxed from parallel spins. With the two compared states relaxed and with the full k-points, the best other state of short period (spins opposed in 2/3 of the Co–Co pairs at 2.86 Å) lies 94 meV per Co or V atom higher. An order that turns over less often, as with two layers up and two down, or unevenly, as with one spin in four, lies closer to parallel spins, at +70 meV per Co or V atom with the full k-points, but isn't counted as the best other state. The list leaves out further states, from +107 up.", "It is a half-metal, with its gap in the minority spin."]}}